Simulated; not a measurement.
{"formula": "TlNiPuF6", "space_group": "P-31c", "property": "electric field gradients and quadrupole couplings", "method": {"name": "r²SCAN+U (U = 2.4 eV on Ni and 1 eV on Pu)", "program": "our DFT code", "known_error": "In our tests on 74 crystals, none a known magnet or with a U, 83 quadrupole couplings lay typically 10% from the measured ones, but small ones can be far off, and in four salts with nearly degenerate d orbitals Fe's Mössbauer splittings were mostly 1.6 to 3 times too large."}, "notes": ["The gradients are for atoms at rest. Vzz is the tensor's principal value of largest size. A coupling is the size of eQVzz/h, for the isotope's tabulated quadrupole moment Q (Stone, IAEA, INDC(NDS)-0833, 2021).", "Spin–orbit coupling is left out, which can move the gradients at and beside Tl and Pu. In our tests it moved some heavy elements' by next to nothing, and Bi's in Bi₂Se₃ by over half.", "The gradient at Ni is less sure than the known error says. In our repeats of gradients over 0.3 × 10²¹ V/m² that passed our other checks, our DFT code's and VASP's sizes differed by over a quarter at 17 of 48 sites of Ni and 12 of 44 of Ir, against 4% of all others.", "We haven't compared a gradient at Tl with measurement, so the known error doesn't cover it.", "The remaining notes are on the crystal's structure and ground state.", "In our tests on five chlorides and bromides, the gap in r²SCAN with a U was up to 1.5 eV too narrow. We have tested no fluoride, whose gap may be several eV too narrow.", "With spin–orbit coupling a gap in r²SCAN+U is usually too narrow, so it needn't be nearer the real one than the gap without.", "r²SCAN+U can choose the wrong magnetic order, or give one to a crystal that really has none."], "caution": "The crystal's structure or ground state is in some doubt; see the notes after the results.", "structure": {"cell": {"a": 5.86, "c": 11.301}, "sites": [["Tl", "2b", 0, 0, 0], ["Ni", "2c", "1/3", "2/3", 0.25], ["Pu", "2d", "2/3", "1/3", 0.25], ["F", "12i", 0.0356, 0.3919, 0.1511]], "relaxed_in": "r²SCAN+U (U = 2.4 eV on Ni and 1 eV on Pu)", "starting_structure": "a calculated one from the Alexandria database"}, "values": {"sites": {"Tl": {"Vzz_1e21_V_per_m2": -2.25, "asymmetry": 0.42}, "Ni": {"Vzz_1e21_V_per_m2": 0.31, "asymmetry": 0.02, "Vzz_axis": "at 68° to its shortest bond (to F)", "isotope": "61Ni", "quadrupole_coupling_size_MHz": 1.22, "highest_NQR_line_MHz": 0.61}, "Pu": {"Vzz_1e21_V_per_m2": null}, "F": {"Vzz_1e21_V_per_m2": 4.83, "asymmetry": 0.57}}}, "ground_state": {"method": "r²SCAN+U", "program": "our DFT code", "energy_above_hull_meV_per_atom": 141, "magnetic_order": "antiferromagnetic", "kind_of_order_is_decided_in_this_method": false}, "notes_on_the_results": {"notes": ["In 10²¹ V/m², Vzz comes out as +39.5 (asymmetry 0.12) at Pu. That isn't given as a value, since the f shell may be partly filled, and this calculation can't be relied on for which of its orbitals are filled.", "By Löwdin's projections, Ni's d orbitals hold 8.19 electrons, and dxy + dx²−y² − (dxz + dyz)/2 − dz² is −0.01, with z along the axis of Vzz. These counts move charge from anions to cations, so they compare only between sites with like neighbours, and to about 0.03 electron. A positive imbalance makes Vzz more positive, but uneven p orbitals, which aren't counted, often outweigh it.", "The gradients are those of the magnetic state, whose order, uneven filling of the orbitals or slight distortion can give a site a gradient or an asymmetry that the structure's symmetry forbids. Where it makes a site's atoms differ, the largest is given. Vzz runs from +4.57 to +4.83 at F. An NQR line leaves out the hyperfine field of that order, which would split it.", "The remaining notes are on the crystal's structure and ground state.", "The ground state's moments on plutonium are the spins alone, without the orbital moments that spin–orbit coupling brings. The real moments on plutonium, and their order, may be quite different, or they may vanish.", "The magnetic order is undecided, since the lowest states are too close to rank with confidence.", "An order of the f orbitals shifts atoms by up to 0.03 Å, which is averaged out in the structure that is given.", "The electrons with a U may settle in several states, and this is the lowest that a search found in this cell."]}, "run_times": {"this_property": ["Our DFT code, r²SCAN+U single point with electric field gradients (18 atoms, 120 k-points, spin-polarised): 2.4 min on 16 vCPUs (Intel Xeon).", "Our DFT code, r²SCAN+U single point (18 atoms, 120 k-points, spin-polarised): 95 s on 16 vCPUs (Intel Xeon).", "Together these used 63 vCPU-minutes."]}}